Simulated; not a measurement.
{"formula": "SrPuO5", "space_group": "C2/c", "property": "band gap", "method": {"name": "HSE06, without phonons or spin–orbit coupling", "program": "dft", "known_error": "In our three tests on gaps that end in an empty f level, HSE06 without spin–orbit coupling lay 0 to 1.1 eV above the measured optical gap."}, "notes": ["Spin–orbit coupling, which is left out, may narrow this gap, as it does those of UO₃'s forms by 0.4 to 1.0 eV (Wei et al., 2025).", "Without it, HSE06's gaps for four of those are 0.3 to 1.3 eV wider than the measured ones.", "HSE06 with spin–orbit coupling isn't set up here for magnets.", "Coordinates of k are in the reciprocal axes of the conventional cell.", "The remaining notes are on the crystal's structure and ground state.", "The ground state's two gaps alone don't show whether spin–orbit coupling has inverted the bands.", "r²SCAN can choose the wrong magnetic order, or give one to a crystal that really has none."], "caution": "Some of these results are doubtful; see the notes after them.", "structure": {"cell": {"a": 9.599, "b": 6.675, "c": 8.342, "beta": 115.71}, "sites": [["Sr", "4e", 0, 0.4539, 0.25], ["Pu", "4a", 0, 0, 0], ["O", "4e", 0, 0.0798, 0.25], ["O", "8f", 0.0015, 0.2816, 0.9691], ["O", "8f", 0.211, 0.0078, 0.6053]], "relaxed_in": "r²SCAN", "starting_structure": "a calculated one from the Alexandria database"}, "values": {"band_gap_eV": 2.32, "gap_type": "direct", "valence_top_at": "Γ", "conduction_bottom_at": "Γ", "least_direct_gap_eV": 2.32, "band_gap_with_spin_orbit_eV": null}, "ground_state": {"method": "r²SCAN", "program": "dft", "energy_above_hull_meV_per_atom": 200, "band_gap_eV": 0.59, "band_gap_with_spin_orbit_eV": 0.35, "magnetic_order": "ferrimagnetic"}, "notes_on_the_results": {"notes": ["HSE06 loses the moments that r²SCAN has, so its result is for a state without any.", "The conduction bands are as low at the zone-boundary point k = (1, 0, 0), to within 0.01 eV."]}, "run_times": {"this_property": ["HSE06 single point with band energies (14 atoms, 45 k-points, bands at 8 k-points, spin-polarised): 7.2 min on 16 vCPUs (Intel Xeon)."]}}